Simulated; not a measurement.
{"material": "amorphous MgO on GaAs", "family": "amorphous insulators on silicon, germanium and other cubic channels", "design": {"channel": "GaAs", "host": "Mg", "guest": null, "share": 0.4, "nitrogen": 0}, "what": "one periodic stack of amorphous MgO and GaAs(001), with two interfaces", "formula": "Ga48Mg83As40O95", "method": "A stack is periodic, with two abrupt interfaces on GaAs(001), and has no native oxide, interlayer, hydrogen or fixed charge. Both of the channel's faces end in Ga. The insulator has just enough extra anions to take the electrons of the faces' cut bonds. The insulator was melted and quenched between the faces by the learned potential PET-MAD, with every mass set to 25 u, under restraints that keep the channel whole, its back bonds free of anions, the anions apart and the film unpolarised. Then r²SCAN relaxed it for up to about eight steps at one k-point, with the channel's inner planes held, and lined up the two sides by the potentials at their atoms. The insulator's edges are medians over 6 cells of the glass alone, which PET-MAD quenched and r²SCAN relaxed. They are from PBE0 with 1/ε∞ of exact exchange, in one snapshot of PET-MAD's zero-point and 300 K vibrations. The channel's edges are HSE06's at r²SCAN's lattice, with the valence edge raised as spin–orbit coupling raises r²SCAN's. The code is our DFT code, but for the channel's lattice and spin–orbit shift and the glass's ε∞, which are VASP's.", "check_against_measurements": {"summary": "This method failed its check, against internal photoemission from one group on 12 channels and photoemission from seven groups on silicon. Between channels, a change in the insulator's conduction edge over the channel's valence edge was 0.68 eV off (root mean square), where 0.5 was allowed and predicting no change gives 0.70. A change of insulator was 0.69 eV off for electrons, against 0.64, and 0.87 for holes, against 0.92. Without silica, both were about twice as far off as predicting no change. Against internal photoemission, the conduction edges of insulators other than silica lay 0.5 eV too low on silicon, on average, and 0.5 eV too high on germanium. Barriers for holes were 0.7 eV too high on average, and Al₂O₃'s and HfO₂'s on silicon 0.9 to 2.3 eV too high. Nine of the alloy channels weren't compared, SiGe among them. The channel's gap, which the barrier for electrons subtracts, is unchecked, as are the density, the permittivity and the bonds.", "properties": {}}, "caveats": ["The potential feels no long-range field, and it sets where the ions near the interface end up, and so the interface's dipole. Melting eight pairs again in r²SCAN moved their mean barriers by up to 0.7 eV, and the standard errors leave that out.", "A stack has a gap if r²SCAN gives it over 0.3 eV at its one k-point. The others are averaged in, and the mean is unsound if they are the majority.", "By our own rule, a cell is partly crystallised if its cations' strongest Bragg peak is over half a perfect crystal's. Glassy ones have 0.15 to 0.4 of it, and some lie between.", "The hybrid's gaps of these glasses can miss those of real films by about 2 eV either way. Silica's is 9.9 eV against a measured 8.9 (Afanas'ev and Stesmans, 2000)."], "this_stack": {"electron_barrier_ev": 1.313, "hole_barrier_ev": 3.116, "r2scan_gap_at_one_k_point_ev": 1.71}, "mean_of_all_stacks": {"electron_barrier_ev": 1.651, "hole_barrier_ev": 2.778, "percent_with_a_gap": 100.0}, "partly_crystallised": false, "strongest_bragg_peak_of_the_cations": 0.289, "mean_atom_of_the_channel_faces": {"bonds_to_insulator_anions": 2.0, "bonds_to_insulator_cations": 0.5, "bonds_along_the_face": 0.0, "share_with_under_four_bonds": 0.0}, "largest_force_left_ev_angstrom": 0.067, "quench_ps": 14.4, "structure_from_learned_potential": {"lattice_angstrom": [[11.336, 0.0, 0.0], [0.0, 11.336, 0.0], [0.0, 0.0, 32.422]], "sites_fractional": [["Ga", 0.9667, 0.9965, 0.4394], ["Ga", 0.2816, 0.2832, 0.441], ["Ga", 0.0119, 0.4983, 0.4297], ["Ga", 0.2225, 0.7218, 0.4368], ["Ga", 0.546, 0.0053, 0.4501], ["Ga", 0.7421, 0.2261, 0.4405], ["Ga", 0.4811, 0.5093, 0.4248], ["Ga", 0.7852, 0.7562, 0.4454], ["As", 0.1317, 0.3627, 0.391], ["As", 0.3877, 0.1205, 0.4046], ["As", 0.1169, 0.8782, 0.399], ["As", 0.3594, 0.6359, 0.3862], ["As", 0.6273, 0.3727, 0.3966], ["As", 0.8662, 0.1236, 0.3906], ["As", 0.6316, 0.8645, 0.3991], ["As", 0.8767, 0.6257, 0.3933], ["Ga", 0.9971, 0.2454, 0.3485], ["Ga", 0.2523, 0.0022, 0.3549], ["Ga", 0.0022, 0.7536, 0.3503], ["Ga", 0.2443, 0.4961, 0.3467], ["Ga", 0.5001, 0.246, 0.3527], ["Ga", 0.7435, 0.9928, 0.3499], ["Ga", 0.504, 0.7563, 0.3495], ["Ga", 0.7482, 0.4982, 0.3506], ["As", 0.125, 0.125, 0.306], ["As", 0.375, 0.375, 0.306], ["As", 0.125, 0.625, 0.306], ["As", 0.375, 0.875, 0.306], ["As", 0.625, 0.125, 0.306], ["As", 0.875, 0.375, 0.306], ["As", 0.625, 0.625, 0.306], ["As", 0.875, 0.875, 0.306], ["Ga", 0.0, 0.0, 0.2622], ["Ga", 0.25, 0.25, 0.2622], ["Ga", 0.0, 0.5, 0.2622], ["Ga", 0.25, 0.75, 0.2622], ["Ga", 0.5, 0.0, 0.2622], ["Ga", 0.75, 0.25, 0.2622], ["Ga", 0.5, 0.5, 0.2622], ["Ga", 0.75, 0.75, 0.2622], ["As", 0.125, 0.375, 0.2185], ["As", 0.375, 0.125, 0.2185], ["As", 0.125, 0.875, 0.2185], ["As", 0.375, 0.625, 0.2185], ["As", 0.625, 0.375, 0.2185], ["As", 0.875, 0.125, 0.2185], ["As", 0.625, 0.875, 0.2185], ["As", 0.875, 0.625, 0.2185], ["Ga", 0.0, 0.25, 0.1748], ["Ga", 0.25, 0.0, 0.1748], ["Ga", 0.0, 0.75, 0.1748], ["Ga", 0.25, 0.5, 0.1748], ["Ga", 0.5, 0.25, 0.1748], ["Ga", 0.75, 0.0, 0.1748], ["Ga", 0.5, 0.75, 0.1748], ["Ga", 0.75, 0.5, 0.1748], ["As", 0.125, 0.125, 0.1311], ["As", 0.375, 0.375, 0.1311], ["As", 0.125, 0.625, 0.1311], ["As", 0.375, 0.875, 0.1311], ["As", 0.625, 0.125, 0.1311], ["As", 0.875, 0.375, 0.1311], ["As", 0.625, 0.625, 0.1311], ["As", 0.875, 0.875, 0.1311], ["Ga", 0.9941, 0.0064, 0.0862], ["Ga", 0.2458, 0.257, 0.0859], ["Ga", 0.0011, 0.4964, 0.0875], ["Ga", 0.2567, 0.7479, 0.0875], ["Ga", 0.4914, 0.0065, 0.0862], ["Ga", 0.7508, 0.254, 0.0869], ["Ga", 0.4986, 0.498, 0.0878], ["Ga", 0.751, 0.7539, 0.0876], ["As", 0.1211, 0.3814, 0.0375], ["As", 0.3655, 0.1393, 0.0396], ["As", 0.1388, 0.8902, 0.0472], ["As", 0.3768, 0.618, 0.0413], ["As", 0.6344, 0.388, 0.0441], ["As", 0.871, 0.1384, 0.0375], ["As", 0.6267, 0.8866, 0.0459], ["As", 0.8858, 0.629, 0.0458], ["Ga", 0.0162, 0.2421, 0.9897], ["Ga", 0.2205, 0.0303, 0.995], ["Ga", 0.0248, 0.7542, 0.0088], ["Ga", 0.2239, 0.5301, 0.993], ["Ga", 0.5185, 0.2546, 0.0024], ["Ga", 0.717, 0.035, 0.9977], ["Ga", 0.5323, 0.7313, 0.006], ["Ga", 0.7459, 0.5338, 0.9998], ["O", 0.8813, 0.4232, 0.567], ["O", 0.4247, 0.5244, 0.791], ["O", 0.0356, 0.5782, 0.8947], ["Mg", 0.9805, 0.9812, 0.9368], ["O", 0.5235, 0.9143, 0.4956], ["Mg", 0.0926, 0.0517, 0.8554], ["O", 0.5272, 0.7196, 0.8373], ["Mg", 0.8589, 0.9254, 0.6097], ["O", 0.5685, 0.3893, 0.7084], ["O", 0.7969, 0.2651, 0.7082], ["Mg", 0.8072, 0.6383, 0.6936], ["Mg", 0.0109, 0.2697, 0.4916], ["O", 0.3653, 0.5173, 0.5447], ["Mg", 0.8503, 0.8491, 0.5261], ["O", 0.5125, 0.0001, 0.5964], ["O", 0.0185, 0.791, 0.5292], ["O", 0.9449, 0.2356, 0.6346], ["Mg", 0.6597, 0.7427, 0.6297], ["O", 0.1942, 0.295, 0.4901], ["O", 0.4796, 0.4448, 0.6194], ["Mg", 0.5721, 0.5431, 0.8301], ["Mg", 0.4233, 0.3544, 0.6723], ["Mg", 0.3244, 0.954, 0.7996], ["Mg", 0.0321, 0.798, 0.6736], ["Mg", 0.2988, 0.7517, 0.6341], ["Mg", 0.0202, 0.059, 0.5354], ["O", 0.0668, 0.8825, 0.8887], ["O", 0.172, 0.398, 0.6103], ["Mg", 0.9135, 0.8835, 0.8541], ["Mg", 0.1373, 0.5217, 0.6543], ["Mg", 0.2781, 0.6082, 0.7193], ["Mg", 0.7077, 0.7398, 0.8611], ["O", 0.295, 0.4663, 0.689], ["Mg", 0.5326, 0.1803, 0.9208], ["Mg", 0.1082, 0.7437, 0.7797], ["Mg", 0.2636, 0.8583, 0.7155], ["Mg", 0.181, 0.8621, 0.5224], ["Mg", 0.2593, 0.4677, 0.8], ["Mg", 0.3388, 0.054, 0.9017], ["O", 0.6164, 0.7937, 0.9062], ["Mg", 0.0176, 0.7358, 0.9213], ["O", 0.5811, 0.1141, 0.9785], ["Mg", 0.7312, 0.9669, 0.7838], ["O", 0.5125, 0.3338, 0.9524], ["O", 0.0321, 0.8848, 0.6192], ["Mg", 0.2211, 0.8356, 0.8651], ["Mg", 0.7344, 0.4253, 0.725], ["Mg", 0.5624, 0.8776, 0.5559], ["Mg", 0.1059, 0.2371, 0.614], ["O", 0.7267, 0.1394, 0.8148], ["Mg", 0.1895, 0.9594, 0.6039], ["O", 0.2354, 0.1251, 0.6196], ["O", 0.7073, 0.8146, 0.7527], ["O", 0.2974, 0.7117, 0.8987], ["O", 0.0023, 0.5938, 0.6157], ["O", 0.131, 0.5663, 0.5368], ["O", 0.8256, 0.2571, 0.4894], ["O", 0.2568, 0.4595, 0.9427], ["O", 0.0249, 0.0968, 0.4772], ["Mg", 0.0492, 0.464, 0.5744], ["O", 0.47, 0.7407, 0.6263], ["Mg", 0.9103, 0.3568, 0.6731], ["O", 0.036, 0.0686, 0.7999], ["Mg", 0.823, 0.4574, 0.806], ["O", 0.8003, 0.684, 0.4988], ["O", 0.9579, 0.4542, 0.4818], ["O", 0.5406, 0.2133, 0.6408], ["O", 0.347, 0.229, 0.9012], ["Mg", 0.766, 0.7876, 0.9436], ["Mg", 0.0105, 0.4778, 0.7497], ["O", 0.4253, 0.2467, 0.8005], ["O", 0.5353, 0.507, 0.8903], ["Mg", 0.4022, 0.4038, 0.9107], ["Mg", 0.8752, 0.2525, 0.5809], ["Mg", 0.3306, 0.4026, 0.5876], ["Mg", 0.062, 0.2396, 0.7988], ["O", 0.0712, 0.1122, 0.7011], ["Mg", 0.6517, 0.4015, 0.9215], ["O", 0.7384, 0.9099, 0.8422], ["O", 0.9191, 0.0664, 0.8866], ["O", 0.7059, 0.2085, 0.5715], ["Mg", 0.5058, 0.3832, 0.7675], ["Mg", 0.8365, 0.5366, 0.6091], ["Mg", 0.0225, 0.0028, 0.7453], ["O", 0.2618, 0.0063, 0.8523], ["O", 0.859, 0.7481, 0.8934], ["O", 0.3895, 0.2568, 0.5625], ["Mg", 0.4686, 0.752, 0.487], ["O", 0.2887, 0.7583, 0.489], ["O", 0.5893, 0.1321, 0.7415], ["O", 0.5017, 0.97, 0.7989], ["O", 0.6752, 0.234, 0.8951], ["O", 0.7866, 0.4676, 0.9508], ["Mg", 0.0585, 0.736, 0.5859], ["Mg", 0.8147, 0.7067, 0.7794], ["O", 0.7787, 0.0308, 0.6498], ["O", 0.2301, 0.783, 0.5794], ["O", 0.3732, 0.417, 0.4592], ["O", 0.389, 0.7416, 0.7351], ["O", 0.2655, 0.4288, 0.8612], ["Mg", 0.5583, 0.9221, 0.9403], ["Mg", 0.3246, 0.1867, 0.755], ["O", 0.6338, 0.4454, 0.5317], ["Mg", 0.4822, 0.6834, 0.9007], ["Mg", 0.573, 0.3247, 0.5776], ["Mg", 0.6283, 0.2207, 0.6936], ["Mg", 0.8209, 0.1892, 0.7626], ["Mg", 0.4, 0.7001, 0.7951], ["O", 0.5179, 0.7122, 0.5424], ["O", 0.6749, 0.5923, 0.5996], ["Mg", 0.0003, 0.6308, 0.5023], ["O", 0.3219, 0.2293, 0.698], ["Mg", 0.8004, 0.4141, 0.5134], ["O", 0.453, 0.7905, 0.9618], ["Mg", 0.4854, 0.4715, 0.5051], ["O", 0.185, 0.6876, 0.6731], ["Mg", 0.4946, 0.9937, 0.7353], ["O", 0.1536, 0.5749, 0.7675], ["O", 0.3173, 0.0132, 0.7424], ["Mg", 0.9243, 0.6371, 0.8538], ["O", 0.8591, 0.3817, 0.8644], ["Mg", 0.6709, 0.6289, 0.5364], ["Mg", 0.1811, 0.3144, 0.9104], ["O", 0.9594, 0.7558, 0.8112], ["O", 0.86, 0.8928, 0.4645], ["O", 0.7403, 0.964, 0.9471], ["Mg", 0.4669, 0.907, 0.6439], ["Mg", 0.2856, 0.7883, 0.9535], ["O", 0.7927, 0.479, 0.6656], ["O", 0.1277, 0.5977, 0.4552], ["Mg", 0.2085, 0.5626, 0.8947], ["O", 0.1856, 0.0169, 0.5445], ["Mg", 0.4935, 0.6018, 0.5885], ["Mg", 0.6161, 0.5034, 0.6543], ["Mg", 0.2947, 0.2592, 0.8419], ["Mg", 0.5616, 0.7546, 0.7197], ["O", 0.0838, 0.0987, 0.9714], ["O", 0.0446, 0.2277, 0.554], ["O", 0.929, 0.3378, 0.7803], ["O", 0.6591, 0.4004, 0.7983], ["O", 0.6393, 0.6489, 0.6842], ["Mg", 0.9498, 0.2377, 0.8844], ["O", 0.1134, 0.2286, 0.8606], ["O", 0.511, 0.0224, 0.8942], ["O", 0.2052, 0.3101, 0.7751], ["Mg", 0.2336, 0.0872, 0.6801], ["O", 0.9444, 0.8265, 0.9663], ["Mg", 0.7483, 0.1218, 0.5208], ["O", 0.0507, 0.4239, 0.6959], ["Mg", 0.9245, 0.4553, 0.9168], ["O", 0.8621, 0.015, 0.5509], ["O", 0.2758, 0.9609, 0.9479], ["O", 0.1467, 0.6776, 0.9744], ["O", 0.8453, 0.0262, 0.7386], ["O", 0.7654, 0.6085, 0.8286], ["Mg", 0.653, 0.0957, 0.6142], ["O", 0.8525, 0.7885, 0.6707], ["O", 0.2951, 0.9187, 0.6582], ["Mg", 0.7184, 0.2912, 0.8425], ["Mg", 0.9033, 0.1219, 0.6794], ["Mg", 0.7535, 0.9168, 0.6986], ["O", 0.8472, 0.5565, 0.7482], ["O", 0.2561, 0.7941, 0.8083], ["Mg", 0.2785, 0.6603, 0.5416], ["Mg", 0.4083, 0.1404, 0.6065], ["O", 0.5702, 0.9077, 0.6908], ["O", 0.0928, 0.8475, 0.7306], ["O", 0.7282, 0.8326, 0.5794], ["Mg", 0.1941, 0.3396, 0.7111], ["O", 0.5333, 0.6013, 0.4674], ["Mg", 0.7417, 0.064, 0.8789], ["Mg", 0.2207, 0.471, 0.4955], ["O", 0.6698, 0.6703, 0.9823], ["Mg", 0.2346, 0.1862, 0.5386], ["Mg", 0.5535, 0.8969, 0.8509], ["O", 0.648, 0.1192, 0.4694], ["Mg", 0.5558, 0.1369, 0.7995], ["O", 0.0138, 0.3135, 0.9369]]}, "structure_after_r2scan": {"lattice_angstrom": [[11.336, 0.0, 0.0], [0.0, 11.336, 0.0], [0.0, 0.0, 32.422]], "sites_fractional": [["Ga", 0.9687, 0.9925, 0.4387], ["Ga", 0.2866, 0.2805, 0.4423], ["Ga", 0.0167, 0.4934, 0.4296], ["Ga", 0.2268, 0.7159, 0.4366], ["Ga", 0.5506, 0.9992, 0.4506], ["Ga", 0.7443, 0.2242, 0.4411], ["Ga", 0.4802, 0.5032, 0.423], ["Ga", 0.7877, 0.7471, 0.4445], ["As", 0.1351, 0.3572, 0.3912], ["As", 0.3899, 0.1178, 0.4049], ["As", 0.1199, 0.8749, 0.3993], ["As", 0.3596, 0.632, 0.3847], ["As", 0.6291, 0.369, 0.3964], ["As", 0.8674, 0.1219, 0.3906], ["As", 0.6345, 0.8603, 0.3987], ["As", 0.8802, 0.6199, 0.3926], ["Ga", 0.9969, 0.2445, 0.3488], ["Ga", 0.2527, 0.0014, 0.3553], ["Ga", 0.0028, 0.7528, 0.3507], ["Ga", 0.242, 0.4935, 0.3467], ["Ga", 0.4998, 0.244, 0.3531], ["Ga", 0.7432, 0.9923, 0.3502], ["Ga", 0.5038, 0.7555, 0.3498], ["Ga", 0.7478, 0.4967, 0.3506], ["As", 0.125, 0.125, 0.306], ["As", 0.375, 0.375, 0.306], ["As", 0.125, 0.625, 0.306], ["As", 0.375, 0.875, 0.306], ["As", 0.625, 0.125, 0.306], ["As", 0.875, 0.375, 0.306], ["As", 0.625, 0.625, 0.306], ["As", 0.875, 0.875, 0.306], ["Ga", 0.0, 0.0, 0.2622], ["Ga", 0.25, 0.25, 0.2622], ["Ga", 0.0, 0.5, 0.2622], ["Ga", 0.25, 0.75, 0.2622], ["Ga", 0.5, 0.0, 0.2622], ["Ga", 0.75, 0.25, 0.2622], ["Ga", 0.5, 0.5, 0.2622], ["Ga", 0.75, 0.75, 0.2622], ["As", 0.125, 0.375, 0.2185], ["As", 0.375, 0.125, 0.2185], ["As", 0.125, 0.875, 0.2185], ["As", 0.375, 0.625, 0.2185], ["As", 0.625, 0.375, 0.2185], ["As", 0.875, 0.125, 0.2185], ["As", 0.625, 0.875, 0.2185], ["As", 0.875, 0.625, 0.2185], ["Ga", 0.0, 0.25, 0.1748], ["Ga", 0.25, 0.0, 0.1748], ["Ga", 0.0, 0.75, 0.1748], ["Ga", 0.25, 0.5, 0.1748], ["Ga", 0.5, 0.25, 0.1748], ["Ga", 0.75, 0.0, 0.1748], ["Ga", 0.5, 0.75, 0.1748], ["Ga", 0.75, 0.5, 0.1748], ["As", 0.125, 0.125, 0.1311], ["As", 0.375, 0.375, 0.1311], ["As", 0.125, 0.625, 0.1311], ["As", 0.375, 0.875, 0.1311], ["As", 0.625, 0.125, 0.1311], ["As", 0.875, 0.375, 0.1311], ["As", 0.625, 0.625, 0.1311], ["As", 0.875, 0.875, 0.1311], ["Ga", 0.9939, 0.006, 0.086], ["Ga", 0.2467, 0.255, 0.0854], ["Ga", 0.0008, 0.4964, 0.0873], ["Ga", 0.2577, 0.7457, 0.0877], ["Ga", 0.4933, 0.0051, 0.0862], ["Ga", 0.7518, 0.2521, 0.0863], ["Ga", 0.4992, 0.4963, 0.0877], ["Ga", 0.7531, 0.7513, 0.0877], ["As", 0.1194, 0.3783, 0.038], ["As", 0.368, 0.135, 0.039], ["As", 0.1392, 0.887, 0.048], ["As", 0.3734, 0.613, 0.0416], ["As", 0.6321, 0.384, 0.0435], ["As", 0.8692, 0.133, 0.0364], ["As", 0.6285, 0.8828, 0.0466], ["As", 0.8826, 0.6251, 0.0445], ["Ga", 0.0161, 0.2384, 0.9904], ["Ga", 0.2235, 0.0235, 0.9961], ["Ga", 0.0236, 0.7522, 0.0096], ["Ga", 0.2213, 0.5228, 0.9927], ["Ga", 0.5195, 0.2494, 0.0006], ["Ga", 0.7138, 0.0278, 0.9969], ["Ga", 0.5268, 0.73, 0.0079], ["Ga", 0.7395, 0.5272, 0.9986], ["O", 0.887, 0.4239, 0.5674], ["O", 0.4294, 0.5178, 0.7898], ["O", 0.0334, 0.5635, 0.8953], ["Mg", 0.0282, 0.9677, 0.9364], ["O", 0.531, 0.9079, 0.4963], ["Mg", 0.0833, 0.0475, 0.8485], ["O", 0.5312, 0.7085, 0.8367], ["Mg", 0.8596, 0.9115, 0.6063], ["O", 0.5723, 0.3764, 0.7093], ["O", 0.7988, 0.2443, 0.7114], ["Mg", 0.8044, 0.6224, 0.6968], ["Mg", 0.0131, 0.2664, 0.4923], ["O", 0.3656, 0.5062, 0.543], ["Mg", 0.8572, 0.8426, 0.5227], ["O", 0.5196, 0.9911, 0.5965], ["O", 0.0233, 0.7839, 0.5275], ["O", 0.9433, 0.2291, 0.635], ["Mg", 0.6695, 0.7313, 0.6343], ["O", 0.1985, 0.2891, 0.4912], ["O", 0.4849, 0.435, 0.6193], ["Mg", 0.5786, 0.532, 0.8285], ["Mg", 0.4267, 0.3428, 0.672], ["Mg", 0.3186, 0.9413, 0.7986], ["Mg", 0.0279, 0.7781, 0.6709], ["Mg", 0.3063, 0.7457, 0.6332], ["Mg", 0.0206, 0.0543, 0.535], ["O", 0.0673, 0.854, 0.889], ["O", 0.1778, 0.3901, 0.6105], ["Mg", 0.911, 0.8679, 0.8603], ["Mg", 0.1467, 0.5116, 0.656], ["Mg", 0.2883, 0.6009, 0.7201], ["Mg", 0.7038, 0.7279, 0.8633], ["O", 0.3027, 0.4593, 0.69], ["Mg", 0.5245, 0.1668, 0.9187], ["Mg", 0.1068, 0.7318, 0.7801], ["Mg", 0.2566, 0.8439, 0.7126], ["Mg", 0.1839, 0.8553, 0.5213], ["Mg", 0.2655, 0.462, 0.8006], ["Mg", 0.3239, 0.0431, 0.9003], ["O", 0.6065, 0.7798, 0.908], ["Mg", 0.0134, 0.7184, 0.9245], ["O", 0.5805, 0.1091, 0.9778], ["Mg", 0.749, 0.9525, 0.7859], ["O", 0.5141, 0.3231, 0.9498], ["O", 0.0318, 0.8707, 0.6178], ["Mg", 0.2194, 0.8212, 0.865], ["Mg", 0.7373, 0.4046, 0.7303], ["Mg", 0.5637, 0.8641, 0.5572], ["Mg", 0.1066, 0.23, 0.6158], ["O", 0.728, 0.1262, 0.8053], ["Mg", 0.1891, 0.9505, 0.6034], ["O", 0.2358, 0.1161, 0.6178], ["O", 0.7115, 0.802, 0.755], ["O", 0.3013, 0.6993, 0.8993], ["O", 0.0115, 0.5893, 0.6182], ["O", 0.1353, 0.5637, 0.5377], ["O", 0.8257, 0.2561, 0.49], ["O", 0.2565, 0.45, 0.943], ["O", 0.0233, 0.0939, 0.4768], ["Mg", 0.0556, 0.4612, 0.5759], ["O", 0.4786, 0.7359, 0.6245], ["Mg", 0.9143, 0.3409, 0.6773], ["O", 0.0153, 0.0813, 0.7943], ["Mg", 0.8277, 0.4443, 0.8088], ["O", 0.8065, 0.6771, 0.4976], ["O", 0.9611, 0.4496, 0.4812], ["O", 0.5437, 0.2025, 0.6422], ["O", 0.3422, 0.2174, 0.9008], ["Mg", 0.7603, 0.7801, 0.9454], ["Mg", 0.0139, 0.4744, 0.75], ["O", 0.4365, 0.2396, 0.8035], ["O", 0.5369, 0.4927, 0.8878], ["Mg", 0.4014, 0.3938, 0.9095], ["Mg", 0.8772, 0.2535, 0.5812], ["Mg", 0.3365, 0.3936, 0.5873], ["Mg", 0.0717, 0.2447, 0.7991], ["O", 0.0667, 0.0884, 0.696], ["Mg", 0.6541, 0.385, 0.9185], ["O", 0.7381, 0.9024, 0.8461], ["O", 0.9303, 0.0484, 0.8881], ["O", 0.7095, 0.2039, 0.5715], ["Mg", 0.5089, 0.3729, 0.7683], ["Mg", 0.8455, 0.5271, 0.6136], ["Mg", 0.0245, 0.9886, 0.7423], ["O", 0.248, 0.9945, 0.8501], ["O", 0.8535, 0.732, 0.8966], ["O", 0.3946, 0.2466, 0.5633], ["Mg", 0.4757, 0.7483, 0.4856], ["O", 0.2951, 0.7528, 0.4883], ["O", 0.5327, 0.1295, 0.7377], ["O", 0.4952, 0.9554, 0.799], ["O", 0.674, 0.2081, 0.893], ["O", 0.7817, 0.4584, 0.9501], ["Mg", 0.0656, 0.725, 0.584], ["Mg", 0.8164, 0.6936, 0.7816], ["O", 0.7792, 0.0125, 0.6474], ["O", 0.2359, 0.7777, 0.5787], ["O", 0.3771, 0.415, 0.4588], ["O", 0.3932, 0.74, 0.7359], ["O", 0.2673, 0.421, 0.8612], ["Mg", 0.5485, 0.9113, 0.9411], ["Mg", 0.3576, 0.1718, 0.7505], ["O", 0.6387, 0.4456, 0.5329], ["Mg", 0.4801, 0.6658, 0.8963], ["Mg", 0.575, 0.3192, 0.5751], ["Mg", 0.625, 0.2065, 0.6964], ["Mg", 0.8566, 0.168, 0.7642], ["Mg", 0.4033, 0.693, 0.7953], ["O", 0.522, 0.695, 0.5407], ["O", 0.6836, 0.5827, 0.6037], ["Mg", 0.0063, 0.6235, 0.5016], ["O", 0.3171, 0.2206, 0.6955], ["Mg", 0.803, 0.4163, 0.5138], ["O", 0.4398, 0.8043, 0.9687], ["Mg", 0.4985, 0.4914, 0.5054], ["O", 0.1959, 0.6818, 0.6737], ["Mg", 0.484, 0.9678, 0.7354], ["O", 0.1577, 0.5657, 0.7677], ["O", 0.3071, 0.9989, 0.7416], ["Mg", 0.9249, 0.6301, 0.8552], ["O", 0.8526, 0.3611, 0.8654], ["Mg", 0.692, 0.643, 0.5444], ["Mg", 0.1806, 0.3041, 0.91], ["O", 0.9584, 0.7496, 0.813], ["O", 0.8621, 0.8855, 0.4616], ["O", 0.7275, 0.9546, 0.946], ["Mg", 0.4747, 0.8997, 0.6445], ["Mg", 0.2798, 0.779, 0.9537], ["O", 0.7985, 0.4642, 0.6691], ["O", 0.1305, 0.5941, 0.4546], ["Mg", 0.207, 0.5519, 0.8953], ["O", 0.1853, 0.0093, 0.5435], ["Mg", 0.5061, 0.5912, 0.5902], ["Mg", 0.6216, 0.4866, 0.6573], ["Mg", 0.2984, 0.2524, 0.8399], ["Mg", 0.5669, 0.7423, 0.7223], ["O", 0.0931, 0.102, 0.9733], ["O", 0.0442, 0.2213, 0.5544], ["O", 0.9385, 0.3366, 0.7805], ["O", 0.6657, 0.3902, 0.7965], ["O", 0.6374, 0.633, 0.6872], ["Mg", 0.9507, 0.2236, 0.8853], ["O", 0.1122, 0.2197, 0.8596], ["O", 0.4936, 0.0062, 0.8953], ["O", 0.2204, 0.3014, 0.7768], ["Mg", 0.2326, 0.077, 0.6795], ["O", 0.9483, 0.827, 0.9666], ["Mg", 0.75, 0.1171, 0.5208], ["O", 0.0574, 0.4126, 0.6972], ["Mg", 0.9204, 0.442, 0.9165], ["O", 0.8621, 0.0042, 0.549], ["O", 0.2431, 0.9491, 0.9451], ["O", 0.1417, 0.6686, 0.9743], ["O", 0.8475, 0.0067, 0.7361], ["O", 0.7668, 0.5963, 0.8306], ["Mg", 0.6565, 0.0916, 0.6144], ["O", 0.8436, 0.768, 0.6683], ["O", 0.3012, 0.9109, 0.6571], ["Mg", 0.7172, 0.2664, 0.8394], ["Mg", 0.9011, 0.1049, 0.6768], ["Mg", 0.7567, 0.9017, 0.6983], ["O", 0.8517, 0.5479, 0.7503], ["O", 0.2557, 0.7797, 0.8087], ["Mg", 0.2888, 0.6558, 0.5417], ["Mg", 0.4118, 0.1308, 0.6075], ["O", 0.5766, 0.8936, 0.6918], ["O", 0.087, 0.8295, 0.7299], ["O", 0.7334, 0.8088, 0.5751], ["Mg", 0.204, 0.3354, 0.7143], ["O", 0.5369, 0.6041, 0.4617], ["Mg", 0.7483, 0.0408, 0.8906], ["Mg", 0.2316, 0.4637, 0.4982], ["O", 0.6621, 0.6648, 0.9833], ["Mg", 0.2372, 0.1782, 0.541], ["Mg", 0.5511, 0.8888, 0.8514], ["O", 0.6516, 0.1142, 0.4687], ["Mg", 0.5566, 0.1196, 0.7965], ["O", 0.0129, 0.3042, 0.9366]]}, "definitions": "The barrier for holes is the channel's valence edge less the insulator's, and that for electrons is the insulator's conduction edge less the channel's. By our own rule, the glass's valence edge passes over one filled level for every 20 anions, which in oxides usually puts it 0.2 to 0.7 eV under the highest, and with nitrogen can put it further. Its conduction edge passes over up to as many empty levels that are spread over fewer than ten atoms.", "run_times": ["r²SCAN and HSE06 on the channel's crystal in our DFT code (8 atoms): 46 s on 16 vCPUs (Intel Xeon).", "melt, quench and vibrations of the glass with PET-MAD, 6 runs (132 atoms): 2,167 to 2,276 s each on 4 vCPUs (AMD EPYC).", "r²SCAN relaxation of the glass in our DFT code, 6 runs (132 atoms): 111 to 925 s each on 16 vCPUs (AMD EPYC, Intel Xeon).", "levels of the glass in our DFT code, once with HSE06 and twice with dielectric-dependent PBE0, 6 runs (132 atoms): 323 to 548 s each on 16 vCPUs (AMD EPYC).", "melt and quench of the insulator on the channel with PET-MAD, 10 runs (266 atoms): 1,329 to 1,703 s each on 16 vCPUs (AMD EPYC).", "r²SCAN relaxation of the stack in our DFT code, 10 runs (266 atoms): 196 to 544 s each on 16 vCPUs (AMD EPYC, Intel Xeon)."]}